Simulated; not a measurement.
{"formula": "PbNi3(P2O7)2", "space_group": "P2_1/c", "property": "relaxed structure and formation energy", "method": {"name": "r²SCAN+U (U = 2.4 eV on Ni)", "program": "our DFT code", "known_error": "On oxides and halides with a U in our tests, it missed measured formation enthalpies by 0.03 eV per atom and volumes by 1% on average. Its competing phases and elements may have used any of our builds. Put on one zero, their energies agreed within 0.13 meV per atom in nine of ten, but about one magnetic run in fifty ended in another state."}, "notes": ["A learned potential took the relaxation's first steps, and DFT finished it. No distortion of lower symmetry was looked for, except any that an order of spins or orbitals brings, so the crystal may be unstable against one.", "The values with spin–orbit coupling rest on a further run, with no atom moved and the spins started along c. All the others leave it out. In our tests on six compounds, our DFT code and VASP differed by 0.01 eV per atom on average in the coupling's effect on the formation energy.", "The hull is built from a list of measured and predicted phases of these elements, in the same method. Most of those were relaxed by a learned potential and then loosely by DFT, which in a few left the potential's cell as it was.", "The energies of the metals with a U, and of O₂, F₂ and Cl₂, each have a shift that is fitted to measured formation enthalpies.", "A label such as Ni1 counts that element's sites, in the structure's order.", "The formation energy is relative to fcc Pb, Ni's fitted energy, black P (measured enthalpies usually start from red P or else from white P, which lies higher) and O₂'s fitted energy.", "Our list of phases has no other structure of this formula, so none was compared.", "In our tests on oxides of divalent Mn or Ni, the gap in r²SCAN with a U was mostly too narrow, by up to 1.8 eV.", "r²SCAN+U can choose the wrong magnetic order, or give one to a crystal that really has none."], "values": {"formation_energy_eV_per_atom": -2.153, "energy_above_hull_meV_per_atom": 0, "band_gap_eV": 4.22, "gap_is_direct": false, "least_direct_gap_eV": 4.25, "density_g_per_cm3": 4.83, "volume_Å3_per_atom": 11.43, "magnetic_order": "antiferromagnetic", "kind_of_order_is_decided_in_this_method": true, "net_moment_μB_per_formula_unit": 0.0, "formation_energy_with_spin_orbit_eV_per_atom": -2.136, "band_gap_with_spin_orbit_eV": 4.16, "dimensions_of_bonding": 3, "is_polar": false, "nearest_neighbours_Å": {"P–O": 1.51, "Ni–O": 2.05, "Pb–O": 2.58}, "neighbours": {"Pb": "8 O at 2.58 to 2.75 Å", "Ni1 and Ni2": "6 O at 2.05 to 2.21 Å [NiO₆ octahedron, angles 78 to 100°]", "P1 and P2": "4 O at 1.51 to 1.60 Å", "O1, O2 and O5": "1 P at 1.51 to 1.52 Å, 1 Ni at 2.06 to 2.10 Å (P–O–Ni 123 to 129°) and 1 Pb at 2.58 to 2.75 Å", "O3": "2 P at 1.60 Å (134° apart)", "O4": "1 P at 1.55 Å, 2 Ni at 2.12 and 2.21 Å and 1 Pb at 2.69 Å", "O6 and O7": "1 P at 1.52 Å and 2 Ni at 2.05 to 2.08 Å"}, "shortest_distances_of_other_pairs_Å": {"Ni–Ni": 3.16, "Pb–Ni": 3.72}, "lowest_mixture_of_other_formulas": [{"formula": "Ni2P2O7", "space_group": "P2_1/c", "share_of_atoms": 0.75, "formation_energy_eV_per_atom": -2.1, "structure_is_from": "the Materials Project"}, {"formula": "Pb2P2O7", "space_group": "P-1", "share_of_atoms": 0.25, "formation_energy_eV_per_atom": -2.235, "structure_is_from": "the Materials Project"}], "energy_above_that_mixture_meV_per_atom": -20}, "structure": {"cell": {"a": 7.443, "b": 7.697, "c": 9.482, "beta": 112.26}, "sites": [["Pb", "2a", 0, 0, 0], ["Ni", "2b", 0.5, 0, 0], ["Ni", "4e", 0.3169, 0.1257, 0.4744], ["P", "4e", 0.1038, 0.0582, 0.7001], ["P", "4e", 0.3892, 0.7032, 0.1942], ["O", "4e", 0.1011, 0.5227, 0.8101], ["O", "4e", 0.1269, 0.1776, 0.5814], ["O", "4e", 0.1815, 0.6297, 0.178], ["O", "4e", 0.2333, 0.1187, 0.8631], ["O", "4e", 0.3478, 0.624, 0.6121], ["O", "4e", 0.4736, 0.5745, 0.1135], ["O", "4e", 0.5016, 0.2101, 0.1338]], "relaxed_in": "r²SCAN+U (U = 2.4 eV on Ni)", "before_relaxation": {"source": "a calculated one from the Materials Project", "space_group": "P2_1/c", "cell": {"a": 7.486, "b": 7.796, "c": 9.53, "beta": 112.04}, "sites": [["Pb", "2a", 0, 0, 0], ["Ni", "2b", 0.5, 0, 0], ["Ni", "4e", 0.3153, 0.1241, 0.474], ["P", "4e", 0.1038, 0.058, 0.7015], ["P", "4e", 0.3906, 0.7023, 0.1952], ["O", "4e", 0.1006, 0.5225, 0.8071], ["O", "4e", 0.1233, 0.174, 0.5798], ["O", "4e", 0.1845, 0.6293, 0.1841], ["O", "4e", 0.2328, 0.121, 0.8635], ["O", "4e", 0.3474, 0.6262, 0.6128], ["O", "4e", 0.4727, 0.5746, 0.1125], ["O", "4e", 0.4957, 0.2091, 0.1337]]}}, "notes_on_the_results": {"notes": ["Through its 8 O, Pb shares edges with 4 Ni and 2 P, and corners with 2 Ni and 4 P. Through its 6 O, Ni1 shares edges with 2 Pb and 2 Ni, and corners with 6 P. Through its 6 O, Ni2 shares edges with 1 Pb and 2 Ni, and corners with 1 Pb and 6 P. Through its 4 O, P1 shares an edge with 1 Pb, and corners with 1 Pb, 4 Ni and 1 P (P–O–P 134°). Through its 4 O, P2 shares corners with 1 Pb, 5 Ni and 1 P (P–O–P 134°).", "The relaxed crystal is itself among the listed phases, one from the Materials Project, and the Materials Project or the COD lists a sample in its space group.", "Occupations of the d shells' natural orbitals, out of 1 for each spin, with U = 2.4 eV on Ni: Ni1, majority 1.00 × 4, 0.99 and minority 1.00 × 3, 0.13, 0.11; Ni2, majority 1.00 × 4, 0.99 and minority 1.00 × 3, 0.12, 0.10.", "The band gap is indirect, from Γ to the zone-boundary point k = (0.5, 0, −0.5). The least direct gap lies at the zone-boundary point k = (0.5, 0, 0). Here k is in the reciprocal axes of the conventional cell."]}, "run_times": {"relaxation_and_ground_state": ["The learned potential PET-OMat, first guess at the structure, which DFT may not use (44 atoms): 19 s on 4 vCPUs (AMD EPYC).", "Our DFT code, r²SCAN+U single point, 21 runs: from 10 s (44 atoms, 3×3×3 k-mesh, light settings) to 33 s (44 atoms, 3×3×3 k-mesh, spin-polarised, light settings) on 16 vCPUs (AMD EPYC), summing to 7.4 min.", "Our DFT code, r²SCAN+U relaxation, 4 runs (44 atoms, spin-polarised): from 50 s (3×3×3 k-mesh, 7 steps) to 1.9 min (80 k-points, 3 steps) on 16 vCPUs, summing to 4.8 min.", "Our DFT code, r²SCAN+U single point with band energies, 3 runs (44 atoms, spin-polarised): from 28 s (18 k-points, bands at 13 k-points) to 3.0 min (80 k-points, bands at 116 k-points) on 16 vCPUs (AMD EPYC), summing to 5.0 min.", "Our DFT code, r²SCAN+U+SOC single point with band energies (44 atoms, 18 k-points, bands at 13 k-points): 74 s on 16 vCPUs (AMD EPYC).", "Together these used 4.9 vCPU-hours."]}}